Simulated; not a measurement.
{"formula": "CaAl4O7", "space_group": "Pmn2_1", "property": "spin–orbit splittings at the band edges", "method": {"name": "r²SCAN with spin–orbit coupling", "program": "dft", "known_error": "In our tests on 11 semiconductors with no atom heavier than tellurium, r²SCAN's split-off energies were typically 5% under the measured ones (in Carrier and Wei, arXiv:cond-mat/0403409), while its gaps are usually too narrow, and its spin splittings have had only one test against measurement (Sakano et al., arXiv:1205.3005)."}, "notes": ["The bands, and so the gap, were made self-consistent with spin–orbit coupling, with no atom moved.", "Coordinates of k are in the reciprocal axes of the conventional cell.", "The remaining notes are on the crystal's structure and ground state.", "The gap in r²SCAN is typically 20 to 30% too narrow, by our tests."], "structure": {"cell": {"a": 12.684, "b": 5.12, "c": 4.906}, "sites": [["Ca", "2a", 0, 0.1583, 0], ["Al", "4b", 0.1191, 0.6723, 0.3609], ["Al", "4b", 0.2487, 0.1747, 0.3476], ["O", "2a", 0, 0.7952, 0.2428], ["O", "4b", 0.1323, 0.3427, 0.2716], ["O", "4b", 0.1339, 0.7286, 0.706], ["O", "4b", 0.2233, 0.8588, 0.2026]], "relaxed_in": "r²SCAN", "starting_structure": "a calculated one from the Alexandria database"}, "values": {"r²SCAN_gap_without_the_coupling_eV": 4.59, "r²SCAN_gap_with_the_coupling_eV": 4.58, "valence_top_at": "zone-boundary point k = (0.5, 0.5, 0.5)", "conduction_bottom_at": "Γ", "valence_spin_splitting_meV": 0, "valence_spin_splitting_coefficient_α_eV_Å": "under 0.05", "conduction_spin_splitting_meV": 0, "conduction_spin_splitting_coefficient_α_eV_Å": "under 0.05"}, "ground_state": {"method": "r²SCAN", "program": "dft", "energy_above_hull_meV_per_atom": 113, "magnetic_order": "none"}, "notes_on_the_results": {"notes": ["Without the coupling, neither edge is a threefold level that lies clear of the other bands, so no split-off energy is given.", "Spins at the valence edge: the band's two branches lie within 1 meV of each other. Near the zone-boundary point k = (0.5, 0.5, 0.5) they have no splitting that is linear in k, or one with a coefficient under 0.05 eV Å. The fit gives about 0.007, which is too small to be resolved here.", "Spins at the conduction edge: the band's two branches lie within 1 meV of each other. Near Γ they have no splitting that is linear in k, or one with a coefficient under 0.05 eV Å.", "The remaining notes are on the crystal's structure and ground state.", "Another structure of this formula, a measured one (COD 3500014) in space group C2/c, lies 110 meV per atom below the crystal."]}, "run_times": {"this_property": ["r²SCAN+SOC single point with band energies (24 atoms, 32 k-points, with a search for the band edges over many further k-points): 47 s on 16 vCPUs (AMD EPYC)."]}}